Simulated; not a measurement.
{"material": "amorphous Hf₇₂Al₁₇Zr₁₁ oxide", "family": "amorphous high-κ oxides", "design": {"base": "Hf", "second": "Zr", "second_percent": 11, "third": "Al", "third_percent": 17, "fourth": null, "fourth_percent": 0, "nitrogen": 0}, "nominal_atomic_percent": {"Al": 5.83, "Hf": 24.7, "O": 65.69, "Zr": 3.77}, "method": "One cell of this glass, which learned potentials quenched from the melt and DFT then relaxed. One cell's values scatter about the glass's. Springs kept the hot anions from pairing. So fast a quench leaves more disorder than a real glass has, and the composition may really crystallise or unmix. VASP then calculated the cells in r²SCAN+rVV10 at one k-point, without spin. A cell counts as relaxed if no force is over 0.15 eV/Å. A learned potential proposes how the ions follow a strain or a field, and directions in which it slides are pinned. That can leave one cell's modulus a fifth too high. The moduli are Voigt's averages, an upper bound. Neighbours are counted within 1.32 times the cation's usual distance to its three nearest anions, and their means are over the cations. The mean bond length averages each kind of bond's median. The formation energy is from the elements' crystals and molecules, whose runs had their own cutoff and k-meshes, with no correction. The electrons' responses are plain r²SCAN's. The spectrum is of independent electrons on a finer mesh, with the empty bands raised by HSE06's shift. Tauc's line is fitted where α is 30,000 to 200,000 per cm, and no gap is given where it ends well below the cells' lowest transitions. The index is at 633 nm, from ε∞ in a finite field, with that spectrum's dispersion.", "check_against_measurements": {"summary": "Against measurements on dense films and bulk glasses of oxides and oxynitrides, this method's mean error, and its root-mean-square error in a change, were: density 1% low and 5% (45 cases); Young's modulus 18% low and 21% (29 cases); index 1% high and 3% (34 cases); dielectric constant κ 3% low and 37% (76 cases); Tauc gap 13% low and 23% (31 cases, and 1 with no value). Over amorphous materials of all sorts, they were 1% high and 2% for 50 bond lengths, and 1% high and 13% for 53 coordination numbers. No formation energy or thermal conductivity was compared.", "properties": {"density": {"bar": "met", "least_change_taken_as_resolved": "12%"}, "Young's modulus": {"bar": "missed, with an error in a change of 21% (23% among films), against a bar of 11% and 64% for predicting no change", "least_change_taken_as_resolved": "26%"}, "refractive index": {"bar": "missed, with an error in a change of 4.1% among films, against a bar of 3.5% and 19% for predicting no change", "least_change_taken_as_resolved": "7%"}, "dielectric constant κ": {"bar": "missed, with an error in a change of 37% (45% among films), against a bar of 15% and 90% for predicting no change", "least_change_taken_as_resolved": "57%"}, "Tauc gap": {"bar": "missed, with an error in a change of 23%, against a bar of 9% and 39% for predicting no change", "least_change_taken_as_resolved": "26%"}, "mean bond length": {"bar": "missed, with an error in a change of 2.7% among films, against a bar of 2% and 22% for predicting no change", "least_change_taken_as_resolved": "4%"}, "mean coordination number": {"bar": "missed, with an error in a change of 13% (15% among films), against a bar of 10% and 69% for predicting no change", "least_change_taken_as_resolved": "17%"}}}, "atoms_in_the_cell": {"Al": 6, "Hf": 25, "O": 67, "Zr": 4}, "density_g_per_cm3": 8.241, "youngs_modulus_gpa": 173.783, "mean_coordination": 6.2, "mean_bond_length_angstrom": 2.072, "formation_energy_ev_per_atom": -3.644, "bulk_modulus_gpa": 161.257, "shear_modulus_gpa": 65.808, "failures": [], "structure_from_the_learned_potential": {"cubic_cell_side_angstrom": 10.734, "positions_angstrom": {"Al": [[5.792, 2.595, 10.519], [3.909, 5.784, 3.6], [6.976, 0.317, 9.078], [6.17, 1.161, 4.429], [0.526, 9.17, 0.156], [9.898, 6.34, 10.693]], "Hf": [[3.84, 2.059, 2.263], [1.378, 4.458, 1.815], [9.364, 2.744, 3.746], [2.089, 0.508, 5.524], [5.333, 9.146, 3.435], [1.189, 10.63, 2.673], [1.487, 1.808, 10.486], [3.543, 2.434, 8.042], [9.196, 1.428, 0.299], [4.249, 4.875, 0.203], [7.504, 6.172, 4.016], [10.468, 6.69, 6.971], [1.929, 4.038, 5.139], [4.078, 10.287, 10.664], [4.928, 10.4, 7.013], [7.695, 8.263, 6.339], [2.998, 7.397, 1.154], [2.603, 7.791, 5.522], [2.049, 9.379, 8.314], [8.692, 10.186, 3.523], [4.974, 5.426, 6.503], [7.566, 2.719, 6.839], [0.204, 7.356, 3.065], [5.581, 7.841, 8.903], [7.408, 4.41, 1.48]], "O": [[6.098, 9.739, 10.258], [6.399, 4.243, 7.549], [7.288, 7.342, 9.977], [8.008, 0.951, 7.645], [5.491, 5.424, 4.596], [10.725, 5.9, 1.467], [2.327, 8.795, 10.319], [6.104, 2.408, 5.581], [0.269, 9.56, 9.185], [7.33, 1.815, 10.142], [9.326, 2.749, 5.829], [10.375, 0.981, 3.465], [8.02, 4.26, 3.606], [2.792, 3.201, 0.833], [4.007, 7.738, 3.965], [5.77, 10.285, 5.18], [8.596, 10.672, 1.442], [3.021, 5.781, 5.246], [4.391, 5.988, 1.888], [7.825, 1.255, 3.894], [8.889, 3.811, 8.148], [6.641, 6.678, 7.604], [4.452, 3.31, 9.544], [3.579, 3.933, 6.738], [9.943, 6.175, 8.905], [2.342, 1.411, 3.671], [8.659, 9.821, 5.518], [6.384, 4.512, 10.313], [6.606, 9.393, 7.716], [3.118, 9.598, 6.461], [4.28, 7.238, 7.028], [2.643, 0.605, 1.259], [5.459, 3.417, 1.489], [8.675, 6.452, 5.952], [5.062, 0.693, 3.145], [0.432, 3.925, 3.688], [4.869, 1.253, 0.488], [10.389, 1.614, 9.189], [9.057, 7.165, 3.382], [1.524, 7.679, 7.4], [2.098, 6.302, 2.817], [2.324, 5.623, 0.278], [3.746, 1.229, 6.375], [2.007, 9.608, 4.269], [0.601, 4.819, 6.625], [8.688, 5.082, 0.069], [7.078, 9.132, 2.481], [0.773, 10.619, 6.959], [4.302, 9.015, 1.548], [6.992, 6.184, 2.116], [5.423, 1.087, 8.364], [2.729, 0.643, 9.208], [6.583, 7.903, 4.711], [8.527, 10.288, 9.685], [9.388, 8.409, 7.515], [1.33, 2.367, 6.135], [9.785, 8.1, 0.368], [4.162, 9.362, 8.723], [3.163, 3.949, 3.37], [8.595, 2.715, 1.729], [1.743, 3.067, 8.804], [4.429, 6.762, 10.131], [10.389, 9.306, 3.138], [0.31, 0.192, 0.66], [0.246, 2.93, 0.851], [0.68, 7.211, 5.051], [1.374, 8.586, 1.725]], "Zr": [[7.828, 8.946, 0.48], [9.666, 10.358, 7.85], [0.002, 3.098, 7.62], [7.723, 5.339, 8.93]]}}, "structure_relaxed_by_dft": {"cubic_cell_side_angstrom": 10.689, "positions_angstrom": {"Al": [[5.754, 2.623, 10.394], [3.909, 5.84, 3.587], [6.871, 0.288, 8.996], [6.329, 1.1, 4.294], [0.452, 9.146, 0.123], [9.935, 6.214, 10.674]], "Hf": [[3.925, 2.072, 2.22], [1.419, 4.45, 1.956], [9.458, 2.539, 3.782], [1.963, 0.585, 5.43], [5.216, 9.183, 3.313], [1.252, 10.624, 2.655], [1.417, 1.896, 10.505], [3.425, 2.441, 7.994], [9.061, 1.204, 0.327], [4.213, 4.873, 0.216], [7.522, 6.098, 3.958], [10.438, 6.661, 6.958], [1.965, 4.074, 5.211], [3.991, 10.294, 10.56], [4.839, 10.393, 6.899], [7.609, 8.114, 6.377], [2.931, 7.395, 1.098], [2.561, 7.825, 5.464], [1.954, 9.426, 8.249], [8.454, 9.564, 3.572], [4.954, 5.459, 6.476], [7.517, 2.702, 6.786], [0.204, 7.421, 3.044], [5.445, 7.836, 8.817], [7.48, 4.254, 1.492]], "O": [[5.991, 9.661, 10.162], [6.337, 4.22, 7.485], [7.188, 7.236, 9.858], [7.915, 0.919, 7.581], [5.554, 5.512, 4.579], [10.649, 5.873, 1.591], [2.242, 8.803, 10.239], [6.243, 2.455, 5.32], [0.173, 9.575, 9.12], [7.257, 1.764, 10.087], [9.314, 2.693, 5.834], [0.197, 1.103, 3.936], [8.225, 4.243, 3.557], [2.84, 3.272, 0.879], [4.07, 7.725, 4.004], [5.71, 10.283, 5.093], [8.579, 10.375, 1.521], [3.052, 5.823, 5.257], [4.375, 6.033, 1.869], [8.024, 0.905, 3.904], [8.79, 3.787, 8.093], [6.554, 6.63, 7.533], [4.385, 3.347, 9.465], [3.591, 3.969, 6.721], [10.004, 6.04, 8.885], [2.639, 1.377, 3.656], [8.722, 9.648, 5.648], [6.368, 4.466, 10.263], [6.52, 9.364, 7.657], [3.002, 9.638, 6.397], [4.275, 7.311, 6.999], [2.619, 0.68, 1.214], [5.493, 3.406, 1.485], [8.642, 6.368, 5.871], [5.252, 0.693, 2.959], [0.483, 3.923, 3.793], [4.813, 1.296, 0.392], [10.305, 1.724, 9.302], [8.93, 7.424, 3.324], [1.494, 7.688, 7.348], [2.111, 6.412, 2.857], [2.249, 5.622, 0.309], [3.685, 1.271, 6.318], [2.079, 9.53, 4.167], [0.615, 4.823, 6.63], [8.709, 4.959, 0.06], [6.825, 8.917, 2.234], [0.665, 10.607, 6.893], [4.141, 9.054, 1.519], [7.029, 6.047, 2.073], [5.352, 1.109, 8.281], [2.622, 0.705, 9.16], [6.77, 8.052, 4.55], [8.422, 10.227, 9.635], [9.231, 8.232, 7.626], [1.428, 2.415, 6.288], [9.739, 7.984, 0.318], [4.06, 9.38, 8.633], [3.169, 4.042, 3.386], [8.559, 2.48, 1.794], [1.697, 3.173, 8.872], [4.326, 6.769, 10.073], [10.355, 9.41, 3.225], [0.27, 0.194, 0.704], [0.328, 2.911, 1.138], [0.629, 7.213, 5.027], [1.292, 8.58, 1.685]], "Zr": [[7.743, 8.807, 0.387], [9.518, 10.232, 7.681], [10.668, 3.136, 7.679], [7.656, 5.299, 8.905]]}}, "run_times": ["melt and quench on the learned potential PET-MAD-S 1.6 (with VASP's single points, to correct its pressure), 6 runs (99 to 102 atoms): 5,128 to 9,338 s each on 4 vCPUs (AMD EPYC, Intel Xeon).", "r²SCAN+rVV10 relaxation in VASP, 6 runs (99 to 102 atoms): 317 to 631 s each on 16 vCPUs (AMD EPYC, Intel Xeon).", "r²SCAN response to a field in VASP, 4 runs (99 to 102 atoms): 836 to 2,712 s each on 16 vCPUs (AMD EPYC, Intel Xeon).", "r²SCAN+rVV10 force constants in VASP, 4 runs (99 to 102 atoms): 534 to 753 s each on 16 vCPUs (AMD EPYC, Intel Xeon).", "r²SCAN+rVV10 elastic constants in VASP, 6 runs (99 to 102 atoms): 989 to 1,462 s each on 16 vCPUs (AMD EPYC).", "HSE06 levels in VASP, 4 runs (99 to 102 atoms): 251 to 287 s each on 16 vCPUs (AMD EPYC, Intel Xeon).", "r²SCAN optical spectrum in VASP, 4 runs (99 to 102 atoms): 647 to 1,034 s each on 16 vCPUs (AMD EPYC)."]}